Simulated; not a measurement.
{"material": "amorphous Zr₃₅Si₃₃Ti₃₂ oxide", "family": "amorphous high-κ oxides", "design": {"base": "Ti", "second": "Zr", "second_percent": 35, "third": "Si", "third_percent": 33, "fourth": null, "fourth_percent": 0, "nitrogen": 0}, "nominal_atomic_percent": {"O": 66.67, "Si": 11.0, "Ti": 10.67, "Zr": 11.67}, "method": "One cell of this glass, which learned potentials quenched from the melt and DFT then relaxed. One cell's values scatter about the glass's. Springs kept the hot anions from pairing. So fast a quench leaves more disorder than a real glass has, and the composition may really crystallise or unmix. VASP then calculated the cells in r²SCAN+rVV10 at one k-point, without spin. A cell counts as relaxed if no force is over 0.15 eV/Å. A learned potential proposes how the ions follow a strain or a field, and directions in which it slides are pinned. That can leave one cell's modulus a fifth too high. The moduli are Voigt's averages, an upper bound. Neighbours are counted within 1.32 times the cation's usual distance to its three nearest anions, and their means are over the cations. The mean bond length averages each kind of bond's median. The formation energy is from the elements' crystals and molecules, whose runs had their own cutoff and k-meshes, with no correction. The electrons' responses are plain r²SCAN's. The spectrum is of independent electrons on a finer mesh, with the empty bands raised by HSE06's shift. Tauc's line is fitted where α is 30,000 to 200,000 per cm, and no gap is given where it ends well below the cells' lowest transitions. The index is at 633 nm, from ε∞ in a finite field, with that spectrum's dispersion.", "check_against_measurements": {"summary": "Against measurements on dense films and bulk glasses of oxides and oxynitrides, this method's mean error, and its root-mean-square error in a change, were: density 1% low and 5% (45 cases); Young's modulus 18% low and 21% (29 cases); index 1% high and 3% (34 cases); dielectric constant κ 3% low and 37% (76 cases); Tauc gap 13% low and 23% (31 cases, and 1 with no value). Over amorphous materials of all sorts, they were 1% high and 2% for 50 bond lengths, and 1% high and 13% for 53 coordination numbers. No formation energy or thermal conductivity was compared.", "properties": {"density": {"bar": "met", "least_change_taken_as_resolved": "12%"}, "Young's modulus": {"bar": "missed, with an error in a change of 21% (23% among films), against a bar of 11% and 64% for predicting no change", "least_change_taken_as_resolved": "26%"}, "refractive index": {"bar": "missed, with an error in a change of 4.1% among films, against a bar of 3.5% and 19% for predicting no change", "least_change_taken_as_resolved": "7%"}, "dielectric constant κ": {"bar": "missed, with an error in a change of 37% (45% among films), against a bar of 15% and 90% for predicting no change", "least_change_taken_as_resolved": "57%"}, "Tauc gap": {"bar": "missed, with an error in a change of 23%, against a bar of 9% and 39% for predicting no change", "least_change_taken_as_resolved": "26%"}, "mean bond length": {"bar": "missed, with an error in a change of 2.7% among films, against a bar of 2% and 22% for predicting no change", "least_change_taken_as_resolved": "4%"}, "mean coordination number": {"bar": "missed, with an error in a change of 13% (15% among films), against a bar of 10% and 69% for predicting no change", "least_change_taken_as_resolved": "17%"}}}, "known_limit": "In the comparison with measurements, five of nine films with much La or Zr had a calculated κ of 1.6 to 1.8 times the measured one, though two of LaLuO₃ had a third too little. So a rise in κ that comes from adding either may not be real.", "atoms_in_the_cell": {"O": 68, "Si": 11, "Ti": 11, "Zr": 12}, "density_g_per_cm3": 3.987, "youngs_modulus_gpa": 121.577, "mean_coordination": 5.294, "mean_bond_length_angstrom": 1.936, "formation_energy_ev_per_atom": -3.291, "static_dielectric_constant": 14.114, "refractive_index": 2.019, "tauc_gap_ev": 4.432, "bulk_modulus_gpa": 86.863, "shear_modulus_gpa": 47.989, "electronic_dielectric_constant": 3.929, "hse06_gap_between_levels_at_gamma_ev": 4.425, "failures": [], "structure_from_the_learned_potential": {"cubic_cell_side_angstrom": 10.787, "positions_angstrom": {"O": [[2.801, 6.985, 7.524], [10.173, 8.274, 9.35], [8.89, 4.22, 5.98], [8.312, 3.436, 3.392], [2.057, 1.094, 4.436], [0.81, 8.355, 1.345], [1.377, 4.775, 7.17], [9.955, 7.282, 3.298], [0.495, 3.933, 10.101], [5.696, 4.103, 3.959], [1.581, 6.125, 2.798], [2.13, 9.844, 7.529], [7.404, 1.244, 0.021], [9.38, 10.05, 0.455], [6.743, 5.656, 2.066], [2.619, 4.116, 1.1], [2.901, 4.277, 9.375], [5.843, 9.967, 6.244], [10.282, 4.68, 2.311], [10.577, 0.066, 5.196], [1.165, 9.909, 9.904], [2.699, 7.043, 10.652], [0.356, 7.862, 6.422], [2.414, 1.791, 9.675], [8.048, 5.934, 10.633], [4.217, 5.964, 2.777], [8.075, 7.922, 1.739], [10.645, 2.282, 3.593], [8.562, 9.843, 3.41], [7.603, 6.056, 4.559], [5.832, 9.637, 1.082], [0.728, 1.223, 7.237], [0.114, 5.378, 4.783], [6.489, 1.839, 8.294], [7.693, 7.861, 8.204], [3.683, 1.572, 2.01], [5.453, 4.084, 10.02], [10.127, 3.658, 7.929], [2.967, 7.115, 4.825], [2.584, 2.677, 6.637], [4.787, 10.695, 3.752], [6.766, 2.907, 6.013], [9.815, 6.218, 7.857], [9.794, 10.008, 7.655], [3.949, 0.72, 7.411], [6.573, 1.473, 2.97], [6.389, 8.466, 3.818], [3.711, 8.652, 2.646], [6.715, 10.234, 8.969], [4.369, 9.052, 9.34], [4.83, 1.075, 10.132], [2.827, 9.672, 5.252], [9.488, 2.318, 1.292], [8.471, 3.361, 9.867], [5.091, 3.56, 1.727], [9.821, 1.237, 9.586], [4.267, 4.805, 6.562], [5.91, 7.074, 0.138], [4.438, 2.317, 5.128], [0.253, 6.249, 10.585], [3.103, 10.091, 0.627], [7.489, 4.937, 8.238], [0.694, 10.606, 2.738], [2.875, 4.398, 4.42], [8.815, 1.382, 6.675], [5.03, 7.499, 6.293], [5.177, 6.501, 8.473], [8.636, 8.228, 5.784]], "Si": [[5.435, 4.903, 2.576], [3.506, 3.622, 5.704], [4.231, 6.319, 7.159], [0.04, 5.893, 3.277], [2.874, 5.897, 3.738], [0.51, 0.868, 3.979], [6.353, 0.848, 9.636], [9.7, 3.188, 2.633], [10.119, 0.496, 6.698], [7.27, 6.769, 1.011], [8.849, 1.997, 10.639]], "Ti": [[1.036, 7.934, 10.479], [8.15, 7.719, 4.188], [1.914, 5.144, 10.665], [2.412, 0.548, 6.336], [7.515, 4.22, 4.778], [9.38, 8.053, 7.535], [5.013, 2.215, 3.193], [10.556, 5.108, 6.549], [2.019, 8.228, 6.422], [6.362, 5.482, 9.502], [10.189, 10.163, 9.62]], "Zr": [[3.894, 2.956, 10.775], [4.558, 8.697, 4.622], [8.143, 3.073, 7.595], [5.94, 8.686, 7.96], [4.315, 8.395, 0.597], [2.93, 10.568, 2.609], [9.895, 9.133, 2.093], [9.639, 5.086, 9.583], [6.675, 10.222, 2.703], [1.333, 3.092, 8.372], [5.701, 1.178, 6.474], [3.06, 10.673, 9.374]]}}, "structure_relaxed_by_dft": {"cubic_cell_side_angstrom": 10.793, "positions_angstrom": {"O": [[2.819, 7.011, 7.509], [10.282, 8.26, 9.304], [8.839, 4.292, 5.976], [8.306, 3.373, 3.406], [1.999, 1.083, 4.501], [0.892, 8.385, 1.389], [1.37, 4.795, 7.236], [9.985, 7.281, 3.349], [0.48, 3.956, 10.096], [5.659, 4.042, 3.986], [1.584, 6.097, 2.826], [2.13, 9.89, 7.527], [7.526, 1.13, 10.63], [9.422, 9.948, 0.424], [6.733, 5.543, 2.071], [2.568, 4.119, 1.121], [2.9, 4.27, 9.405], [5.752, 9.9, 6.105], [10.229, 4.708, 2.316], [10.395, 0.177, 5.183], [1.244, 9.875, 9.921], [2.724, 7.04, 10.654], [0.359, 7.916, 6.397], [2.413, 1.77, 9.681], [8.07, 5.907, 10.675], [4.22, 5.927, 2.802], [8.102, 7.825, 1.814], [10.692, 2.325, 3.549], [8.565, 9.859, 3.362], [7.556, 6.039, 4.514], [5.917, 9.595, 1.016], [0.704, 1.255, 7.198], [0.135, 5.333, 4.799], [6.385, 2.179, 8.366], [7.711, 8.056, 8.303], [3.574, 1.558, 2.034], [5.43, 4.125, 10.105], [10.124, 3.668, 7.897], [2.981, 7.114, 4.828], [2.601, 2.682, 6.69], [4.753, 10.703, 3.643], [6.787, 2.838, 5.964], [9.802, 6.247, 7.837], [9.834, 10.02, 7.671], [3.988, 0.72, 7.447], [6.541, 1.468, 2.846], [6.393, 8.47, 3.784], [3.729, 8.633, 2.613], [6.488, 10.597, 8.461], [4.459, 9.063, 9.33], [4.862, 1.106, 10.201], [2.846, 9.683, 5.256], [9.466, 2.314, 1.283], [8.536, 3.344, 9.834], [5.019, 3.493, 1.759], [10.038, 1.236, 9.658], [4.3, 4.78, 6.592], [5.92, 7.016, 0.194], [4.434, 2.226, 5.182], [0.242, 6.27, 10.632], [3.164, 10.095, 0.61], [7.509, 5.027, 8.305], [0.653, 10.601, 2.783], [2.894, 4.379, 4.469], [8.713, 1.359, 6.887], [5.069, 7.446, 6.262], [5.179, 6.524, 8.478], [8.582, 8.199, 5.812]], "Si": [[5.404, 4.828, 2.593], [3.556, 3.576, 5.73], [4.238, 6.304, 7.156], [0.042, 5.879, 3.303], [2.88, 5.873, 3.77], [0.46, 0.89, 4.004], [6.332, 1.013, 9.545], [9.691, 3.192, 2.616], [10.07, 0.543, 6.735], [7.283, 6.693, 1.07], [8.939, 1.981, 10.592]], "Ti": [[1.079, 7.926, 10.517], [8.116, 7.686, 4.185], [1.905, 5.144, 10.67], [2.458, 0.583, 6.343], [7.475, 4.172, 4.757], [9.396, 8.087, 7.524], [4.954, 2.104, 3.222], [10.569, 5.107, 6.565], [2.031, 8.271, 6.424], [6.326, 5.516, 9.559], [10.279, 10.144, 9.626]], "Zr": [[3.859, 2.955, 0.026], [4.564, 8.692, 4.6], [8.104, 3.192, 7.581], [5.918, 8.683, 7.87], [4.365, 8.394, 0.597], [2.874, 10.527, 2.573], [9.927, 9.094, 2.112], [9.639, 5.128, 9.582], [6.685, 10.24, 2.656], [1.313, 3.07, 8.388], [5.82, 1.089, 6.637], [3.114, 10.681, 9.374]]}}, "run_times": ["melt and quench on the learned potential PET-MAD-S 1.6 (with VASP's single points, to correct its pressure), 6 runs (96 to 102 atoms): 5,176 to 7,459 s each on 4 vCPUs (AMD EPYC, Intel Xeon).", "r²SCAN+rVV10 relaxation in VASP, 6 runs (96 to 102 atoms): 293 to 1,981 s each on 16 vCPUs (AMD EPYC, Intel Xeon).", "r²SCAN response to a field in VASP, 4 runs (96 to 102 atoms): 1,771 to 2,439 s each on 16 vCPUs (AMD EPYC, Intel Xeon).", "r²SCAN+rVV10 force constants in VASP, 4 runs (96 to 102 atoms): 723 to 1,022 s each on 16 vCPUs (AMD EPYC, Intel Xeon).", "r²SCAN+rVV10 elastic constants in VASP, 6 runs (96 to 102 atoms): 764 to 1,335 s each on 16 vCPUs (AMD EPYC).", "HSE06 levels in VASP, 4 runs (96 to 102 atoms): 257 to 330 s each on 16 vCPUs (AMD EPYC).", "r²SCAN optical spectrum in VASP, 4 runs (96 to 102 atoms): 712 to 1,220 s each on 16 vCPUs (AMD EPYC, Intel Xeon)."]}